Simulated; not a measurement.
{"formula": "VRu3", "space_group": "P6_3/mmc", "property": "plasma frequency and Fermi velocity", "method": {"name": "r²SCAN", "program": "The DFT code and BoltzTraP2 26.3.1", "known_error": "In our tests on 28 metals, its plasma frequencies missed the measured ones by 13% in the median and were mostly too high, most of all in the magnets Fe and FeSn, at 1.7 and 2.6 times the measured."}, "notes": ["BoltzTraP2 interpolated the bands from 396 irreducible k-points. The sums over the Fermi surface are at 300 K, without spin–orbit coupling. The plasma frequency is Drude's, unscreened. All electrons are taken to have one mean free path λ, which isn't calculated. Correlations that make electrons heavier are left out.", "These are the figures of the magnetic order that is given, and can change much with that order."], "caution": "The crystal's structure or ground state is in some doubt; see the notes after the results.", "values": {"plasma_frequency_eV": 5.44, "rms_fermi_velocity_1e5_m_per_s": 3.54, "resistivity_times_mean_free_path_1e-16_ohm_m2": 6.62, "lowest_plasma_frequency_eV": 4.75, "highest_plasma_frequency_eV": 6.59, "resistivity_times_mean_free_path_along_best_axis_1e-16_ohm_m2": 4.47, "resistivity_times_mean_free_path_along_worst_axis_1e-16_ohm_m2": 8.71, "spin_polarisation_of_current_percent": 12}, "structure": {"cell": {"a": 5.415, "c": 4.234}, "sites": [["V", "2c", "1/3", "2/3", 0.25], ["Ru", "6h", 0.8307, 0.6614, 0.25]], "relaxed_in": "r²SCAN", "starting_structure": "a calculated one from the Materials Project"}, "ground_state": {"method": "r²SCAN", "program": "dft", "energy_above_hull_meV_per_atom": 71, "magnetic_order": "ferromagnetic"}, "notes_on_the_results": {"notes": ["The plasma frequency is 4.75 eV in the ab plane and 6.59 along c, with a root mean square of 5.44.", "The resistivity times λ is 8.71 × 10⁻¹⁶ Ω m² in the ab plane and 4.47 along c, with a harmonic mean of 6.62.", "The mean plasma frequency is 4.07 eV for the majority spin and 3.60 eV for the minority spin, which add in squares. In these sums the two spins have 0.67 and 0.54 states per eV and atom, with root-mean-square velocities of 3.56 and 3.51 × 10⁵ m/s. With one relaxation time, the current's spin polarisation is 12%, in favour of the majority spin.", "The remaining notes are on the crystal's structure and ground state.", "DFT often gives a metal weak moments that the real one lacks, so this one's may not be real."]}, "run_times": {"this_property": ["r²SCAN single point with band energies, 5 runs (8 atoms, 972 k-points, spin-polarised): from 13 s (bands at 72 k-points) to 24 s (bands at 320 k-points) on 16 vCPUs (AMD EPYC), summing to 92 s.", "BoltzTraP2, band interpolation and Boltzmann transport, 3 runs (8 atoms): from 12 s (21 bands, 171 irreducible k-points) to 17 s (22 bands, 396 irreducible k-points) on 4 vCPUs (AMD EPYC), summing to 42 s.", "Together these used 27 vCPU-minutes."]}}